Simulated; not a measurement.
{"formula": "AgMo(SO4)2", "space_group": "C2/m", "property": "magnetic ground state among collinear orders", "method": {"name": "r²SCAN+U (U = 2.7 eV on Mo)", "program": "dft", "known_error": "On oxides and halides with a U in our tests, it told rightly whether a magnet has a net moment or is an antiferromagnet in 158 of 184, missed measured ordered moments by 0.3 μB on average, and gave an order to 10 of 11 that really have none. Its competing phases and elements may have used any of our builds. Put on one zero, their energies agreed within 0.13 meV per atom in nine of ten, but about one magnetic run in fifty ended in another state."}, "notes": ["The moments are spins alone, and a site's is that within a sphere whose radius is about 0.4 of its atom's shortest bond. That holds only a third to three quarters of a 4d or 5d ion's spin.", "The gap in r²SCAN+U may be too narrow, but a U on Mo or W can also open a gap in a crystal that is really a metal."], "caution": "Some of these results are doubtful; see the notes after them.", "structure": {"cell": {"a": 8.206, "b": 5.316, "c": 7.377, "beta": 90.01}, "sites": [["Ag", "2a", 0, 0, 0], ["Mo", "2c", 0, 0, 0.5], ["S", "4i", 0.3586, 0, 0.7225], ["O", "4i", 0.2503, 0, 0.5619], ["O", "4i", 0.276, 0, 0.8949], ["O", "8j", 0.0336, 0.2726, 0.2916]], "relaxed_in": "r²SCAN+U (U = 2.7 eV on Mo)", "starting_structure": "a calculated one from the Alexandria database"}, "values": {"magnetic_order": "antiferromagnetic", "kind_of_order_is_decided_in_this_method": true, "net_moment_μB_per_formula_unit": 0.0, "site_moments_μB": {"Mo": [1.78, -1.78]}, "list_of_orders": [{"order": "the ground state's order (spins opposed in half of the Mo–Mo pairs at 4.89 Å and none at 7.38 Å)", "energy_meV_per_magnetic_atom": -4.6}, {"order": "spins opposed in half of the Mo–Mo pairs at 4.89 Å and all at 7.38 Å", "energy_meV_per_magnetic_atom": -4.6}, {"order": "parallel spins", "energy_meV_per_magnetic_atom": 0}, {"order": "spins opposed in none of the Mo–Mo pairs at 4.89 Å and all at 7.38 Å", "energy_meV_per_magnetic_atom": 0.0}, {"order": "spins opposed in all of the Mo–Mo pairs at 4.89 Å and all at 7.38 Å", "energy_meV_per_magnetic_atom": 0.6}]}, "ground_state": {"method": "r²SCAN+U", "program": "dft", "energy_above_hull_meV_per_atom": 0}, "notes_on_the_results": {"notes": ["By their coarse meshes of k-points, the list's energies can be several meV off.", "The crystal's relaxation began in space group P-3m1 with 12 atoms in the primitive cell, and didn't keep that symmetry.", "Spins are opposed in half of the Mo–Mo pairs at 4.89 Å and in all at 5.32 Å. The spins form alternating (110) layers, 4.5 Å apart.", "This is the lowest state found from 15 collinear starts. The list's distances and energies, per Mo, are from rougher runs with fewer k-points, on one structure close to the final one. With the two compared states relaxed and with the full k-points, this state lies 4.6 meV per Mo below parallel spins. The list leaves out further states.", "Parallel spins end 703 meV per Mo lower from a later start than from their first one, which may come from another structure, other moments or another filling of the orbitals."]}}